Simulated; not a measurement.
{"formula": "Mg3Sb2", "space_group": "P-3m1", "property": "point defect", "of": {"defect": "interstitial H"}, "method": {"name": "HSE06 supercell at one k-point, with the atoms held where r²SCAN+rVV10 left them after a search in PBEsol, and corrected for its size", "program": "VASP 6.6.1, with our DFT code for the band gap and the permittivities, and pydefect 0.10.1 for the correction", "known_error": "Hydrogen's levels were 0.09 eV from measured ones on average in eight semiconductors."}, "notes": ["Charges from +1 to −1 were calculated, in a supercell of 50 atoms whose images lie 10.7 Å apart. There, at one mean-value k-point, away from Γ, VASP relaxed eleven defect structures with PBEsol, and then, with r²SCAN+rVV10, the best at each charge that the defect held. A relaxation stops, often at its first step in the second functional, once it is predicted to gain under 4 meV more in the first or 8 meV in the second, and that gain is counted. One that runs out of steps may have up to 50 meV left. The size correction (after Kumagai and Oba) uses a static permittivity of 25 to 27 by axis.", "Only its likeliest places were calculated, so a lower one may have been missed. Only the nearest neighbours are listed, so longer bonds may be left out.", "The remaining notes are on the crystal's structure and ground state.", "A real form can lie above another if it is made at high pressure or temperature. DFT can also misrank two forms, as r²SCAN puts rutile above anatase, and hcp Co above bcc.", "Without spin–orbit coupling, a narrow gap in r²SCAN+rVV10 of a compound of Sb, Te, Hg or Tl can be too wide as well as too narrow.", "With spin–orbit coupling a gap in r²SCAN+rVV10 is usually too narrow, so it needn't be nearer the real one than the gap without."], "caution": "The crystal's structure or ground state is in some doubt; see the notes after the results.", "structure": {"cell": {"a": 4.554, "c": 7.216}, "sites": [["Mg", "1a", 0, 0, 0], ["Mg", "2d", "1/3", "2/3", 0.3666], ["Sb", "2d", "1/3", "2/3", 0.7721]], "relaxed_in": "r²SCAN+rVV10", "starting_structure": "a measured one from the Crystallography Open Database"}, "values": {"host_band_gap_eV": 0.62, "stable_charges": [1, -1], "transition_levels": [{"charges": "+1/-1", "above_valence_band_eV": 0.22, "below_conduction_band_eV": 0.4}]}, "ground_state": {"method": "r²SCAN+rVV10", "program": "our DFT code", "energy_above_hull_meV_per_atom": 7, "magnetic_order": "none"}, "notes_on_the_results": {"notes": ["VASP then ran HSE06 on two of the defect's structures and on the perfect cell, with the atoms held. Those are the states that were stable in r²SCAN or might become so, and the hybrid hasn't tested any other charge. The valence-band top is the perfect cell's highest level, moved by r²SCAN's step from its k-point to the true top, and the gap of 0.6 eV is HSE06's by our DFT code. These values leave out spin–orbit coupling, which narrows the ground state's gap by 0.12 eV.", "As the Fermi level rises through the gap, the defect's charge goes from +1 to −1. (+1/−1) lies 0.22 eV above the valence-band top and 0.40 eV below the conduction-band bottom. It takes more than one electron at once (negative U), and there the charge 0 lies 0.21 eV higher by a hydrogen-like estimate.", "Counting from the valence-band top, the study from r²SCAN+rVV10's energies, in the same gap, has (+1/−1) at 0.17 eV.", "At a charge of +1, it has 1 Sb at 1.82 Å and 2 Mg at 2.01 to 2.04 Å. At a charge of −1, it has 3 Mg at 2.12 to 2.20 Å.", "The remaining notes are on the crystal's structure and ground state.", "The crystal lies 7 meV per atom above another structure of this formula, one from the Materials Project in space group Ia-3."]}, "run_times": {"this_property": ["Our DFT code, r²SCAN single point, 2 runs (5 atoms): 3 s (100 k-points) and 4 s (320 k-points) on 4 vCPUs (AMD EPYC).", "Our DFT code, r²SCAN single point with band energies, 4 runs (5 atoms): from 4 s (240 k-points, bands at 12 k-points) to 7 s (240 k-points, bands at 118 k-points) on 4 vCPUs (AMD EPYC), summing to 23 s.", "Our DFT code, HSE06 single point with band energies (5 atoms, 144 k-points, bands at 2 k-points): 33 s on 16 vCPUs (AMD EPYC).", "Our DFT code, r²SCAN DFPT Γ-point phonons, permittivity and Born charges with their ground state (5 atoms, 144 k-points, 1,152-point k-mesh for the density and further k-points of its own for the field's response): 46 s on 16 vCPUs (AMD EPYC).", "pydefect, finite-size charge corrections, 13 runs: 1 to 3 s each on 4 vCPUs (AMD EPYC), summing to 27 s.", "Its runs, timed or not, include those on the perfect crystal, and the semilocal search for the defect's structures."]}}